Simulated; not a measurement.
{"formula": "PbIrCl6", "space_group": "P-1", "property": "band gap", "method": {"name": "HSE06, without phonons or spin–orbit coupling", "program": "The DFT code (and the DFT code for the ground state's spin–orbit coupling)", "known_error": "In our one test on a magnet of a 4d or 5d metal HSE06's gap was about 2 eV wider than the measured one, and in 44 magnetic insulators of 3d metals it missed by 0.7 eV on average."}, "notes": ["Whether the gap is direct is judged in the zone of the magnetic cell, which is twice as large as the crystal's primitive cell and folds its bands.", "Spin–orbit coupling, which is left out, may change this gap.", "HSE06 with spin–orbit coupling isn't set up here for magnets.", "An atomic sphere holds only a third to three quarters of a 4d or 5d ion's spin.", "The remaining notes are on the crystal's structure and ground state.", "The ground state's two gaps alone don't show whether spin–orbit coupling has inverted the bands.", "The magnetic orders were compared without spin–orbit coupling, which is strong on Ir, and can change which is lowest.", "r²SCAN+rVV10 can choose the wrong magnetic order, or give one to a crystal that really has none."], "caution": "The crystal's structure or ground state is in some doubt; see the notes after the results.", "values": {"band_gap_eV": 1.07, "gap_type": "direct", "least_direct_gap_eV": 1.07, "band_gap_with_spin_orbit_eV": null, "sizes_of_the_largest_moments_within_atomic_spheres_μB": {"Ir": 0.58}}, "structure": {"cell": {"a": 6.235, "b": 6.3, "c": 10.225, "alpha": 88.15, "beta": 87.53, "gamma": 82.96}, "sites": [["Pb", "2i", 0.0687, 0.4821, 0.7585], ["Ir", "1a", 0, 0, 0], ["Ir", "1h", 0.5, 0.5, 0.5], ["Cl", "2i", 0.0991, 0.0516, 0.2115], ["Cl", "2i", 0.1641, 0.6991, 0.4885], ["Cl", "2i", 0.2059, 0.6625, 0.007], ["Cl", "2i", 0.3002, 0.1462, 0.9152], ["Cl", "2i", 0.3405, 0.2028, 0.5696], ["Cl", "2i", 0.4958, 0.402, 0.2802]], "relaxed_in": "r²SCAN+rVV10", "starting_structure": "a guess, made by putting other elements into another crystal's structure, and relaxing or resizing it with learned potentials"}, "ground_state": {"method": "r²SCAN+rVV10", "program": "The DFT code, and the DFT code for spin–orbit coupling, in r²SCAN's locally collinear form", "energy_above_hull_meV_per_atom": 0, "band_gap_eV": 0.13, "band_gap_with_spin_orbit_eV": 0.26, "magnetic_order": "antiferromagnetic", "kind_of_order_is_decided_in_this_method": false}, "notes_on_the_results": {"notes": ["The remaining notes are on the crystal's structure and ground state.", "The crystal's relaxation began in space group C2/c with 16 atoms in the primitive cell, and didn't keep that symmetry.", "The magnetic order is undecided, since the lowest states are too close to rank with confidence.", "Spin–orbit coupling takes the ground state's largest spin moment from 0.49 to 0.17 μB.", "The two runs' gaps are 0.26 eV with the coupling and 0.14 eV without it. The gap with the coupling is given as it stands, so its difference from the ground state's own gap includes the change of PAW data. With the coupling, single spins ended up to 45° from their starting order and axis, so its changes include that.", "With spin–orbit coupling, Ir's spin density can point many ways within each atom, and r²SCAN has no unique form for that. The run with it takes the locally collinear form, which follows the spin's direction at each point. The gap and Ir's spin can depend strongly on that choice, and on the code. The projected form, which is the DFT code's default and takes only the spin along one axis, tends to give narrower gaps, and the multicollinear form wider ones. None is known to be the most accurate."]}, "run_times": {"this_property": ["HSE06 single point with band energies, 2 runs (32 atoms, 12 k-points, spin-polarised): 2.5 min (bands at 8 k-points) and 3.4 min (bands at 7 k-points) on 32 vCPUs (Intel Xeon)."]}}